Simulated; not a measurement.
{"formula": "ScHf2Ni4Ge4", "space_group": "Immm", "property": "optical response and colour of a metal", "method": {"name": "r²SCAN", "program": "dft", "known_error": "In our tests on 21 metals, its reflectance near 633 nm missed the measured one by 4 percentage points in the median, but by 19 to 28 in copper, TiN and AuAl₂, and in an earlier test by 38 in VN."}, "notes": ["The spectrum is that of independent particles, without local fields or spin–orbit coupling. The free electrons' damping isn't calculated, but taken as 0.1 eV. The transitions between bands are smeared by 0.1 eV, and their lifetimes, which would smooth peaks and dips, are left out.", "A reflectance is a flat surface's at normal incidence, and the colour is that of its mirror reflection in daylight. They and ε are means over polarisations. The film is free-standing and has that mean ε, and the sunlight is AM1.5G. The sphere is far smaller than the wavelength, and a value for a range is a mean over photon energy.", "The lowest plasmon is taken as the first energy at which ε₁ rises through zero with an ε₂ under 2, or under 5 if that zero is sharp. The strongest peak of energy loss can lie far higher. Over 8 eV ε₁ often grazes zero, so the plasmon can be many eV wide, and another zero could have counted. Its energy hasn't been tested against measurement."], "structure": {"cell": {"a": 3.889, "b": 6.511, "c": 12.847}, "sites": [["Sc", "2a", 0, 0, 0], ["Hf", "4j", 0.5, 0, 0.372], ["Ni", "8l", 0, 0.2991, 0.3217], ["Ge", "4h", 0, 0.1986, 0.5], ["Ge", "4i", 0, 0, 0.2134]], "relaxed_in": "r²SCAN", "starting_structure": "a calculated one from the Open Quantum Materials Database"}, "values": {"unscreened_plasma_energy_of_free_electrons_eV": 2.41, "least_unscreened_plasma_energy_over_polarisations_eV": 1.78, "polarisation_of_plasmon_and_onset": "along a", "lowest_plasmon_eV": 17.88, "interband_onset_eV": null, "reflectance_percent": {"450 nm": 49, "550 nm": 48, "633 nm": 50, "650 nm": 51}, "permittivity_at_633_nm": {"ε1": 5.6, "ε2": 20}, "interband_ε2": {"0.5 eV": 28, "0.75 eV": 25, "1 eV": 22, "1.25 eV": 24, "1.5 eV": 22, "2 eV": 19, "3 eV": 16, "5 eV": 12}, "colour_CIELAB": {"L*": 75, "a*": 1, "b*": -1, "C*": 1}, "sunlight_absorbed_by_an_opaque_piece_percent": 49, "daylight_through_a_10_nm_film_percent": 23, "width_of_hyperbolic_range_eV": 0.0, "absorption_of_a_small_sphere_in_water_um2_per_um3": {"400 to 700 nm": 12, "700 to 1350 nm": 4.1}, "mean_interband_ε2_from_800_to_2500_nm": 24}, "ground_state": {"method": "r²SCAN", "program": "dft", "energy_above_hull_meV_per_atom": 0, "magnetic_order": "none"}, "notes_on_the_results": {"notes": ["The free electrons' plasma energy is 2.41 eV (2.7 along a, 2.7 along b and 1.8 along c). The plasmon is given for light polarised along a, where the crystal conducts best. That polarisation's ε₁ first rises through zero at 0.49 eV, but with an ε₂ of 30 that is too damped to count as a plasmon. The lowest zero that is sharp, or has little loss, is the plasmon at 17.88 eV.", "For light polarised along a, the ε₂ of the transitions between bands is already over 1 at 0.3 eV, the lowest energy that is looked at, so no onset is given. A clear window, in which it stays under 1 just above the plasmon, is looked for only where the plasmon lies under 5 eV.", "At 633 nm, depending on the polarisation, it reflects 51% along a, 48% along b and 51% along c, a contrast of 3 points.", "The absorption of a small sphere of it in water has no strong, clear peak between 0.5 and 5 eV, but rises to 39 μm² per μm³ by 5 eV. The sphere's plasmon needs ε₁ near −3.5 and a small ε₂.", "From 5.06 eV to 5.84 eV, ε₁ is negative for one polarisation and positive for another, and that is the widest of several such stretches. But to count as hyperbolic it has to be larger in size than ε₂ in both, and no such range is 0.05 eV wide. Within that stretch it comes nearest at 5.42 eV, where ε is −0.69 + 10i along a, 0.29 + 11i along b and 0.64 + 8.8i along c."]}, "run_times": {"this_property": ["r²SCAN single point with independent-particle optics (11 atoms, 432 k-points, 181 bands, k·p interpolation between the k-points): 2.0 min on 4 vCPUs (AMD EPYC)."]}}